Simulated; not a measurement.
{"formula": "EuMn2P2", "space_group": "P-3m1", "property": "altermagnetism and spin splitting", "method": {"name": "r²SCAN", "program": "dft", "known_error": "Its classing of a given order agreed with a second analysis for all 137 antiferromagnets in our tests, so it is as sure as the calculated order and structure."}, "notes": ["In the calculated order, Mn spins are opposed in all of the Mn–Mn pairs at 2.87 Å and in none at 4.09 Å. In the calculated order, Eu spins are parallel out to 4.09 Å, and opposed in all of the Eu–Eu pairs at 6.87 Å and in none at 7.09 Å. The real crystal's pattern can be another.", "The remaining notes are on the crystal's structure and ground state.", "r²SCAN can make the volume of a compound of divalent Eu 5% too small.", "r²SCAN can give a metal moments that are too large, or that the real one lacks, and can choose the wrong order.", "r²SCAN's large moments on Mn made several metals' volumes over 5% too large in our tests."], "caution": "The crystal's structure or ground state is in some doubt; see the notes after the results.", "structure": {"cell": {"a": 4.091, "c": 6.865}, "sites": [["Eu", "1a", 0, 0, 0], ["Mn", "2d", "1/3", "2/3", 0.3815], ["P", "2d", "1/3", "2/3", 0.7313]], "relaxed_in": "r²SCAN", "starting_structure": "a measured one from the Crystallography Open Database"}, "values": {"is_altermagnet": false, "largest_spin_moment_within_a_sphere_μB": 6.69}, "ground_state": {"method": "r²SCAN", "program": "dft", "energy_above_hull_meV_per_atom": 0, "magnetic_order": "antiferromagnetic", "kind_of_order_is_decided_in_this_method": false}, "notes_on_the_results": {"notes": ["It isn't an altermagnet, since a translation takes one spin's atoms to the other's, which makes the two spins' bands the same at every k-point. None of the orders that were searched is one.", "The remaining notes are on the crystal's structure and ground state.", "An atom of Mn has a shortest bond of 2.40 Å, against 2.53 in the starting structure.", "The magnetic order is undecided, since the lowest states are too close to rank with confidence.", "r²SCAN puts europium's filled 4f states too high, which often closes a gap. In that functional the crystal's electrons nearly fill whole bands, so the real one may well be a semiconductor."]}}